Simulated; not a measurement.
{"formula": "PdAgAu2", "space_group": "P4/mmm", "property": "surface energy and work function", "of": {"face": "(1 1 1)", "termination": "PdAgAu2, with PdAgAu2 at 2.34 Å beneath it as cut"}, "method": {"name": "r²SCAN on a slab", "program": "dft", "known_error": "In our r²SCAN tests, work functions were 0.2 eV too low on average and up to 0.7 (37 faces of 16 crystals), and five elements' mean surface energies within 21% of measurement; compounds' are untested."}, "notes": ["The surface stress is rough: in our test on one face of a metal, it went from 0.8 to 1.9 N/m with the mesh and the thickness.", "The cut breaks 14.0 Ag–Au (2.87 Å), 14.0 Pd–Au (2.87 Å), 7.0 Au–Au (2.87 Å) and 7.0 Pd–Ag (2.87 Å) bonds per nm², for the two new faces together.", "The slab is bare and stoichiometric. A learned potential (PET-OMat) chose its cut and starting positions, from which r²SCAN relaxed it. A reconstruction may have been missed, and no other thickness was tried.", "The values leave out spin–orbit coupling."], "caution": "The crystal's structure or ground state is in some doubt; see the notes after the results.", "values": {"surface_energy_J_per_m2": 1.05, "work_function_eV": 4.94, "tensile_surface_stress_averaged_over_directions_N_per_m": 2.2, "outer_atoms_move_out_from_slab_middle_A": {"Pd": -0.06, "Ag": 0.04, "Au": 0.0}}, "structure": {"cell": {"a": 4.058, "c": 4.064}, "sites": [["Pd", "1a", 0, 0, 0], ["Ag", "1c", 0.5, 0.5, 0], ["Au", "2e", 0, 0.5, 0.5]], "relaxed_in": "r²SCAN", "starting_structure": "a calculated one from the Alexandria database", "slab": {"atoms": 28, "thickness_A": 16.4, "surface_cell": {"a": 5.74, "b": 5.74, "gamma": 60.0}}}, "ground_state": {"method": "r²SCAN", "program": "dft", "energy_above_hull_meV_per_atom": 0, "magnetic_order": "none"}, "notes_on_the_results": {"notes": ["The remaining notes are on the crystal's structure and ground state.", "Learned potentials relaxed some other structures of this formula and put them higher, and DFT didn't calculate them, so one may still be lower."]}, "run_times": {"this_property": ["The learned potential PET-OMat, first guess at the structure, which DFT may not use (4 atoms): 11 s on 4 vCPUs (AMD EPYC).", "The learned potential PET-OMat, screening and relaxations of candidate slabs, 3 runs (at most 112 atoms): from 28 s (1 face) to 1.7 min (13 faces) on 16 vCPUs (AMD EPYC), summing to 2.7 min.", "r²SCAN relaxation in a fixed cell, 3 runs (cell with vacuum): from 14 s (16 atoms, 81 k-points, 3 steps) to 38 s (28 atoms, 49 k-points, 4 steps) on 16 vCPUs, summing to 77 s.", "r²SCAN single point, 2 runs (cell with vacuum): 27 s (16 atoms, 196 k-points) and 56 s (28 atoms, 100 k-points) on 16 vCPUs.", "r²SCAN single point, 4 runs: from 14 s (4 atoms, 3,136 k-points) to 99 s (16 atoms, 196 k-points, cell with vacuum) on 4 vCPUs, summing to 3.4 min.", "Together these used 1.7 vCPU-hours.", "These runs were for 3 cuts of its faces together."]}}